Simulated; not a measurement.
{"formula": "MoPt6Au", "space_group": "P4/mmm", "property": "magnetic moments under pressure", "method": {"name": "r²SCAN, from cells of slightly less and more volume with the shape and atoms relaxed, at 0 K", "program": "dft", "known_error": "In our tests of r²SCAN on three strongly magnetic metals, the net moment's fall with pressure was within 12% of the measured one in two of them, but three times too small in YFe₂, and in 29 crystals whose d ln m/d ln V was 1 or more, another meta-GGA found no magnetic order in half, and typically differed by a factor of two in the rest."}, "notes": ["The values leave out spin–orbit coupling."], "caution": "The crystal's structure or ground state is in some doubt; see the notes after the results.", "structure": {"cell": {"a": 3.959, "c": 7.916}, "sites": [["Mo", "1a", 0, 0, 0], ["Pt", "1c", 0.5, 0.5, 0], ["Pt", "1d", 0.5, 0.5, 0.5], ["Pt", "4i", 0, 0.5, 0.2383], ["Au", "1b", 0, 0, 0.5]], "relaxed_in": "r²SCAN", "starting_structure": "a calculated one from the Alexandria database"}, "values": {"log_moment_slope_with_log_volume": 4.12, "hydrostatic_bulk_modulus_GPa": 255}, "ground_state": {"method": "r²SCAN", "program": "dft", "energy_above_hull_meV_per_atom": 27, "magnetic_order": "antiferromagnetic", "kind_of_order_is_decided_in_this_method": false}, "notes_on_the_results": {"notes": ["With 2% less and more volume (steps of 0.02 in ln V), and the shape and atoms relaxed, in the same magnetic order, the pressure changes by +5.38 and −4.81 GPa, which is a bulk modulus of 255 GPa. Each 1% of volume changes a by 0.32% and c by 0.37%.", "The integral of the spin density's size, which is 0.09 μB per atom, changes by −8.19% when squeezed and by +8.28% when stretched, so d ln m/d ln V is 4.12.", "The remaining notes are on the crystal's structure and ground state.", "The magnetic order is undecided, since the lowest states are too close to rank with confidence. DFT often gives a metal weak moments that the real one lacks, so this one's may not be real."]}, "run_times": {"this_property": ["r²SCAN relaxation in a fixed cell, 7 runs (16 atoms, 392 k-points, spin-polarised): from 36 s (2 steps) to 2.2 min (3 steps) on 16 vCPUs, summing to 7.8 min."]}}